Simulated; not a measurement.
{"formula": "CuFeS2", "space_group": "I-42d", "property": "the band gap in LAK, TASK, mTASK or HLE17, semilocal stand-ins for a hybrid", "method": {"name": "a meta-GGA made for gaps, starting from the crystal as relaxed in r²SCAN", "program": "VASP 6.6.1", "settings": {"functional": "HLE17"}, "run_in": "HLE17", "in_general": "Each meta-GGA is self-consistent on the ground state's structure and magnetic order, without spin–orbit coupling. In our tests against measured gaps, mean errors for s–p semiconductors and wide-gap insulators were: TASK +0.1 and −0.5 eV, mTASK +0.4 and +0.5, LAK −0.2 and −2.4, HLE17 −0.3 and −1.7, and r²SCAN −0.6 and −2.5. All were low for oxides with empty d shells, and TASK averaged −0.7 in oxides and fluorides. VASP gives the levels, and our own scripts find the band edges. Any check in GPAW calls Libxc through a wrapper of our own for LAK and HLE17, and makes some of its PAW files afresh.", "caveats": ["HLE17's authors scaled its exchange and correlation empirically, partly to match semiconductors' measured band gaps, and this crystal may have been among those used."]}, "values": {"band_gap_in_HLE17_in_eV": 0.59, "excess_of_the_least_direct_gap_over_the_band_gap_in_HLE17_in_eV": 0.22}, "structure": {"cell": {"a": 5.262, "c": 10.398}, "sites": [["Cu", "4a", 0, 0, 0], ["Fe", "4b", 0, 0, 0.5], ["S", "8d", 0.2548, 0.25, 0.125]], "relaxed_in": "r²SCAN", "starting_structure": "a measured one from the Crystallography Open Database"}, "notes_on_the_results": {"notes": ["Band gap in HLE17, by VASP, on the structure and in the magnetic order that r²SCAN gave: 0.59 eV, indirect, from the zone-boundary point k = (0.5, 0.5, 0) to the zone-boundary point k = (0, 0, 1). The least direct gap is 0.81 eV, at the zone-boundary point k = (0.5, 0.5, 0). Here k is in the reciprocal axes of the conventional cell.", "Band gap in r²SCAN itself, by our DFT code in the ground state: 0.48 eV, indirect, from the zone-boundary point k = (0.5, 0.5, 0) to the zone-boundary point k = (0, 0, 1).", "Moments within atomic spheres in HLE17: Fe 3.46 μB (r²SCAN has 3.36)."]}, "run_times": {"this_calculation": ["VASP, HLE17 ground state and band-edge search, including its r²SCAN start (8 atoms, 147 k-points, spin-polarised): 9.1 min on 16 vCPUs (Intel Xeon)."]}}